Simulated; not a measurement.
{"formula": "Zn2MoO4(SeO3)", "space_group": "P2_1", "property": "the band gap in the modified Becke–Johnson potential, a semilocal stand-in for a hybrid", "method": {"name": "the mBJ potential, starting from the crystal as relaxed in r²SCAN", "program": "VASP 6.6.1", "run_in": "mBJ", "in_general": "Tran and Blaha's potential (2009) is made for gaps. It is self-consistent on the ground state's structure and magnetic order, without spin–orbit coupling. In our tests against measured gaps, it erred by 0.2 eV without bias for 29 common s–p semiconductors, where r²SCAN was 0.55 too low. mBJ averaged 0.7 too low for wide-gap insulators, 0.4 for empty d shells and 1.3 for copper(I). Open d shells can be far off. VASP gives the potential and its levels, and our own scripts find the band edges.", "caveats": ["The authors of mBJ fitted its two parameters to the measured band gaps of 23 solids, and this crystal may have been among them."]}, "values": {"band_gap_in_mBJ_in_eV": 4.36, "excess_of_the_least_direct_gap_over_the_band_gap_in_mBJ_in_eV": 0}, "structure": {"cell": {"a": 5.146, "b": 8.321, "c": 7.228, "beta": 98.66}, "sites": [["Zn", "2a", 0.0345, 0, 0.2726], ["Zn", "2a", 0.4394, 0.1767, 0.9853], ["Mo", "2a", 0.4272, 0.665, 0.4836], ["Se", "2a", 0.0391, 0.8783, 0.8854], ["O", "2a", 0.1664, 0.3426, 0.9512], ["O", "2a", 0.2043, 0.6993, 0.8799], ["O", "2a", 0.2206, 0.514, 0.5517], ["O", "2a", 0.2522, 0.846, 0.4498], ["O", "2a", 0.2594, 0.9773, 0.0489], ["O", "2a", 0.2946, 0.1869, 0.338], ["O", "2a", 0.478, 0.109, 0.7327]], "relaxed_in": "r²SCAN", "starting_structure": "a measured one from the Crystallography Open Database"}, "notes_on_the_results": {"notes": ["Band gap in mBJ, by VASP, on the structure that r²SCAN gave: 4.36 eV, direct, at Γ.", "The potential's strength c, which follows from the cell's mean of |∇ρ|/ρ, is 1.44. Becke and Johnson's own potential has c = 1.", "Band gap in r²SCAN itself, by our DFT code in the ground state: 4.16 eV, direct, at Γ."]}, "run_times": {"this_calculation": ["VASP, mBJ ground state and band-edge search (22 atoms, 36 k-points): 9.3 min on 16 vCPUs (AMD EPYC)."]}}